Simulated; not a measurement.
{"formula": "InAsO4", "space_group": "I4_1/a", "property": "band gap under pressure", "method": {"name": "r²SCAN, from cells of slightly less and more volume with the shape and atoms relaxed, at 0 K", "program": "dft", "known_error": "In our tests of r²SCAN on nine mostly stiff crystals without moments, the gap's dE/d ln V was on average 1.0 eV from the measured one and its dE/dP 7 meV per GPa, though a soft crystal's error per GPa can be many times that."}, "notes": ["The remaining notes are on the crystal's structure and ground state.", "The gap of an oxide of Zn, Cd, In or tetravalent Sn in r²SCAN is often half the real one."], "structure": {"origin_choice": 2, "cell": {"a": 4.833, "c": 11.182}, "sites": [["In", "4a", 0, 0.25, 0.125], ["As", "4b", 0, 0.25, 0.625], ["O", "16f", 0.163, 0.0055, 0.2971]], "relaxed_in": "r²SCAN", "starting_structure": "a calculated one from the Alexandria database"}, "values": {"gap_slope_with_pressure_meV_per_GPa": 52.5, "gap_slope_with_log_volume_eV": -7.99, "least_direct_gap_slope_with_log_volume_eV": -7.91, "hydrostatic_bulk_modulus_GPa": 152}, "ground_state": {"method": "r²SCAN", "program": "dft", "energy_above_hull_meV_per_atom": 22, "band_gap_eV": 2.28, "magnetic_order": "none"}, "notes_on_the_results": {"notes": ["With 2% less and more volume (steps of 0.02 in ln V), and the shape and atoms relaxed, the pressure changes by +3.26 and −2.82 GPa, which is a bulk modulus of 152 GPa. Each 1% of volume changes a by 0.16% and c by 0.68%.", "The r²SCAN gap changes by +165 meV when squeezed and by −154 meV when stretched, so dE/d ln V is −7.99 eV and dE/dP is 52.5 meV per GPa.", "The least direct gap changes by +164 meV when squeezed and by −152 meV when stretched, so its dE/d ln V is −7.91 eV and its dE/dP is 52.0 meV per GPa.", "The remaining notes are on the crystal's structure and ground state.", "The crystal lies 22 meV per atom above another structure of this formula, one from our own calculations in space group Pbcn."]}, "run_times": {"this_property": ["r²SCAN relaxation in a fixed cell, 7 runs (12 atoms, 288 k-points): from 4 s to 11 s (both of those: 2 steps) on 16 vCPUs, summing to 67 s.", "r²SCAN single point with band energies, 3 runs (12 atoms, 75 k-points, bands at 36 k-points): 14 to 19 s each on 4 vCPUs (Intel Xeon), summing to 48 s.", "Together these used 21 vCPU-minutes."]}}